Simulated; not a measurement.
{"formula": "Na3Li2NpO6", "space_group": "C2/m", "property": "Mössbauer parameters", "of": {"nucleus": "237Np"}, "method": {"name": "r²SCAN", "program": "dft", "known_error": "In our tests its isomer shifts missed 6 measured ones by 6 mm/s on average, of a range of 92."}, "notes": ["The parameters are for atoms at rest. They are calculated with harder PAW data than usual. Velocities are for the γ ray of 59.54 keV. The coupling is eQVzz, for the ground level's tabulated quadrupole moment Q of +3886 mb (Stone, IAEA, INDC(NDS)-0833, 2021).", "The isomer shift is against NpAl₂, from the density at the nucleus by a straight line that is fitted to the measured shifts of 6 sites. So few sites, of which only one is in a metal, make the known error itself unsure. The one of Np(VI) was missed by 16 mm/s when it was left out of the fit. We haven't compared this nucleus's calculated couplings with measured ones.", "Spin–orbit coupling is left out, which can move the gradients at and beside Np. In our tests it moved some heavy elements' by next to nothing, and Bi's in Bi₂Se₃ by over half.", "The remaining notes are on the crystal's structure and ground state.", "Where empty 5f levels set the gap, that in r²SCAN can be far narrower than a hybrid functional's, and we haven't tested it against measurement.", "With spin–orbit coupling a gap in r²SCAN is usually too narrow, so it needn't be nearer the real one than the gap without."], "structure": {"cell": {"a": 5.406, "b": 9.414, "c": 5.632, "beta": 108.13}, "sites": [["Na", "2a", 0, 0, 0], ["Na", "4g", 0, 0.3195, 0], ["Li", "4h", 0, 0.1681, 0.5], ["Np", "2d", 0, 0.5, 0.5], ["O", "4i", 0.2663, 0, 0.7142], ["O", "8j", 0.2263, 0.3458, 0.7125]], "relaxed_in": "r²SCAN", "starting_structure": "a calculated one from the Alexandria database"}, "values": {"sites": {"Np": {"isomer_shift_mm_per_s": -84, "quadrupole_coupling_mm_per_s": 28.38, "Vzz_1e21_V_per_m2": 14.5, "asymmetry": 0.48, "Vzz_axis": "at 32° to its shortest bond (to O)"}}}, "ground_state": {"method": "r²SCAN", "program": "dft", "energy_above_hull_meV_per_atom": 8, "magnetic_order": "none"}, "run_times": {"this_property": ["r²SCAN single point with electric field gradients (12 atoms, 288 k-points, 800 eV cutoff): 64 s on 4 vCPUs (Intel Xeon)."]}}